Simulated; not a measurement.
{"formula": "CuPN2", "space_group": "I-42d", "property": "point defect", "of": {"defect": "Zn on Cu's site"}, "method": {"name": "HSE06 supercell at one k-point, with the atoms held where r²SCAN left them after a search in PBEsol, and corrected for its size", "program": "VASP 6.6.1, with our DFT code for the band gap and the permittivities, and pydefect 0.10.1 for the correction", "known_error": "Twenty donors' levels were 0.13 eV from measured ones on average, but the eight deeper than 0.1 eV were 0.3 off and the worst 1.2."}, "notes": ["Charges from +1 to −1 were calculated, in a supercell of 96 atoms whose images lie 9.9 Å apart. There, at one mean-value k-point, away from Γ, VASP relaxed seven defect structures with PBEsol, and then, with r²SCAN, the best at each charge that the defect held. A relaxation stops, often at its first step in the second functional, once it is predicted to gain under 4 meV more in the first or 8 meV in the second, and that gain is counted. One that runs out of steps may have up to 50 meV left. The size correction (after Kumagai and Oba) uses a static permittivity of 10.3 to 10.4 by axis.", "Only the nearest neighbours are listed, so longer bonds may be left out.", "The remaining notes are on the crystal's structure and ground state.", "The gap in r²SCAN is typically 20 to 30% too narrow, by our tests."], "caution": "Some of these results are doubtful; see the notes after them.", "structure": {"cell": {"a": 4.461, "c": 7.692}, "sites": [["Cu", "4a", 0, 0, 0], ["P", "4b", 0, 0, 0.5], ["N", "8d", 0.3341, 0.25, 0.125]], "relaxed_in": "r²SCAN", "starting_structure": "a calculated one from the Materials Project"}, "values": {"host_band_gap_eV": 3.29, "stable_charges": [1, 0], "transition_levels": [{"charges": "+1/0", "above_valence_band_eV": 3.23, "below_conduction_band_eV": 0.05, "kind": "shallow donor"}]}, "ground_state": {"method": "r²SCAN", "program": "our DFT code", "energy_above_hull_meV_per_atom": 16, "magnetic_order": "none"}, "notes_on_the_results": {"notes": ["VASP then ran HSE06 on three of the defect's structures and on the perfect cell, with the atoms held. Those are the states that were stable in r²SCAN or might become so, and the hybrid hasn't tested any other charge. The valence-band top is the perfect cell's highest level, moved by r²SCAN's step from its k-point to the true top, and the gap of 3.3 eV is HSE06's by our DFT code.", "As the Fermi level rises through the gap, the defect's charge goes from +1 to 0. (+1/0) is shallow: no deeper state of its electron was found, and a hydrogen-like model with a calculated band mass of 0.41 free-electron masses binds it by roughly 0.052 eV. No negative state was found to be stable in the gap (though the crossing (+1/−1) lies only 0.20 eV inside the conduction band).", "Counting from the valence-band top, the study from r²SCAN's energies, in the same gap, has (+1/0) shallow, about 0.052 eV from the conduction-band bottom by a hydrogen-like model.", "At a charge of +1, it has 4 N at 2.08 Å, where Cu had 4 N at 2.09 Å.", "In HSE06 some of the charge is in a band at a charge of 0, so that state is left out.", "At a charge of −1 the extra electrons spread widely from each of the search's usual starting structures that settled in PBEsol, whose conduction band lies too low. So two distorted starting structures were relaxed again at a k-point where that band lies 0.70 eV higher. The lowest structure that kept those electrons localised was relaxed in r²SCAN at the usual k-point, and kept them there too.", "These further numbers aren't settled. A state at a charge of 0 isn't counted, since some of the charge is in a band. If it is counted, then by HSE06's own states, at +1, 0 and −1, (+1/0) lies 0.20 eV inside the conduction band. The energy of so spread an electron depends on the cell. At its one k-point, the perfect crystal's lowest empty level lies 0.60 eV above the conduction-band bottom, and the electron gains up to 0.14 eV by exchange with itself.", "A shallow level's depth isn't the hybrid's own, since the model takes its mass and permittivity from the study in r²SCAN. HSE06 often makes so wide a gap too narrow, by a few tenths of an eV or, in the widest, by over 2 eV, so levels may lie further from one edge or both than is given, and one just inside the true gap may be missed."]}, "run_times": {"this_property": ["Our DFT code, r²SCAN single point (8 atoms, 5×5×5 k-mesh): 5 s on 4 vCPUs (AMD EPYC).", "Our DFT code, HSE06 single point with band energies (8 atoms, 5×5×5 k-mesh, bands at 2 k-points): 12 s on 16 vCPUs (AMD EPYC).", "Our DFT code, r²SCAN single point with band energies (8 atoms, 245 k-points, bands at 4 k-points): 7 s on 4 vCPUs (AMD EPYC).", "Our DFT code, r²SCAN DFPT Γ-point phonons, permittivity and Born charges with their ground state (8 atoms, 200 k-points, further k-points of its own for the field's response): 14 s on 16 vCPUs (AMD EPYC).", "pydefect, finite-size charge corrections, 12 runs: 2 to 5 s each on 4 vCPUs (AMD EPYC), summing to 41 s.", "Its runs, timed or not, include those on the perfect crystal, and the semilocal search for the defect's structures."]}}